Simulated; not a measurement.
{"formula": "CrSbTe4", "space_group": "C2/m", "property": "magnetic moments under pressure", "method": {"name": "r²SCAN+rVV10, from cells of slightly less and more volume with the shape and atoms relaxed, at 0 K", "program": "dft", "known_error": "In our tests of r²SCAN on three strongly magnetic metals, the net moment's fall with pressure was within 12% of the measured one in two of them, but three times too small in YFe₂, and in 29 crystals whose d ln m/d ln V was 1 or more, another meta-GGA found no magnetic order in half, and typically differed by a factor of two in the rest."}, "notes": ["The values leave out spin–orbit coupling.", "The remaining notes are on the crystal's structure and ground state.", "r²SCAN+rVV10 can give a metal moments that are too large, or that the real one lacks, and can choose the wrong order."], "caution": "Some of these results are doubtful; see the notes after them.", "structure": {"cell": {"a": 13.633, "b": 4.036, "c": 7.264, "beta": 119.93}, "sites": [["Cr", "2a", 0, 0, 0], ["Sb", "2d", 0, 0.5, 0.5], ["Te", "4i", 0.1409, 0, 0.8303], ["Te", "4i", 0.3727, 0, 0.7314]], "relaxed_in": "r²SCAN+rVV10", "starting_structure": "a calculated one from the Alexandria database"}, "values": {"log_moment_slope_with_log_volume": null, "hydrostatic_bulk_modulus_GPa": null}, "ground_state": {"method": "r²SCAN+rVV10", "program": "dft", "energy_above_hull_meV_per_atom": 41, "magnetic_order": "antiferromagnetic"}, "notes_on_the_results": {"notes": ["Under pressure the cell's shape doesn't follow smoothly, so the numbers that follow may be far off, and don't count as results. With 2% less and more volume (steps of 0.02 in ln V), and the shape and atoms relaxed, in the same magnetic order, the pressure changes by +1.44 and −1.65 GPa, which is a bulk modulus of 77.2 GPa. Each 1% of volume changes a by 0.44%, b by 1.25% and c by −0.12%, and the angles too. The integral of the spin density's size, which is 0.73 μB per atom, changes by −0.58% when squeezed and by +1.45% when stretched. Those make no single slope, as where the spin state changes. The squeezed side alone gives a d ln m/d ln V of 0.29 and the stretched side 0.73, and neither counts as a result."]}, "run_times": {"this_property": ["r²SCAN+rVV10 relaxation in a fixed cell, 9 runs (12 atoms, 252 k-points, spin-polarised): from 37 s (3 steps) to 87 s (4 steps) on 16 vCPUs (Intel Xeon), summing to 9.1 min."]}}